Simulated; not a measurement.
{"formula": "C14H24FeKN8", "space_group": "I4/m", "property": "dielectric response", "method": {"name": "r²SCAN+rVV10 finite displacements for the vibrations and the Born charges, by forces and Berry phases, and HSE06 perturbation theory for the electronic permittivity, at 0 K, in its magnetic order and averaged over that order's domains", "program": "dft", "known_error": "In our tests of this method on magnetic insulators in which HSE06 gave a value, most of them with a U, the electronic permittivity was typically 5% from the measured one (12 crystals, whose mean errors reached 10%), and the static one typically 7% (15, many measured at room temperature, whose mean errors reached 21%), but no tested crystal was molecular or hydrogen-bonded."}, "notes": ["Perturbation theory here doesn't take r²SCAN with spin, so the electronic permittivity is HSE06's, on the same structure.", "Harmonic stretches of bonds to H lie several per cent above the real ones.", "Any group that turns in the real crystal, and would add to the static permittivity, is held here in one orientation.", "The indices and the reflectance, at normal incidence, hold well below the gap and above the vibrations, and the polarisability is by Clausius and Mossotti's relation. A single permittivity is a mean over directions, and the single index and the reflectance follow from the mean electronic permittivity. The principal indices are listed lowest first, and the birefringence is their spread.", "Tensors have x along a and y in the plane of a and b, and a Born tensor is that of the atom at its site's listed position, with a row for each direction of the field. An element's sites are numbered in the structure's order.", "The listed frequencies are harmonic, at Γ and transverse, with each degenerate set given once. Stability away from Γ wasn't calculated.", "The remaining notes are on the crystal's structure and ground state.", "Without a U, the gap in r²SCAN+rVV10 of a compound with moments on an open d shell can be several times too narrow.", "r²SCAN+rVV10 can choose the wrong magnetic order, or give one to a crystal that really has none."], "caution": "Some of these results are doubtful; see the notes after them.", "structure": {"cell": {"a": 8.65, "c": 11.975}, "sites": [["K", "2a", 0, 0, 0], ["Fe", "2b", 0, 0, 0.5], ["C", "4e", 0, 0, 0.3386], ["C", "8h", 0.3206, 0.3683, 0], ["C", "16i", 0.0818, 0.614, 0.1779], ["N", "4d", 0, 0.5, 0.25], ["N", "4e", 0, 0, 0.2413], ["N", "8h", 0.214, 0.2855, 0], ["H", "16i", -0.0028, 0.6682, 0.1232], ["H", "16i", 0.0523, 0.3324, 0.3707], ["H", "16i", 0.1358, 0.7, 0.2314]], "relaxed_in": "r²SCAN+rVV10", "starting_structure": "a measured one from the Crystallography Open Database"}, "values": {"static_permittivity": 4.11, "electronic_permittivity": 2.49, "ionic_permittivity": 1.62, "refractive_index": 1.58, "principal_refractive_indices": [1.576, 1.576, 1.581], "birefringence": 0.004, "reflectance_below_the_gap": 0.05, "electronic_polarisability_Å3_per_formula_unit": 35.5, "static_permittivity_tensor": [[4.31, 0, 0], [0, 4.31, 0], [0, 0, 3.72]], "electronic_permittivity_tensor": [[2.48, 0, 0], [0, 2.48, 0], [0, 0, 2.5]], "born_charges_e": [{"site": "K", "mean": 1.44, "tensor": [[1.41, 0.03, 0], [-0.03, 1.41, 0], [0, 0, 1.52]]}, {"site": "Fe", "mean": -0.18, "tensor": [[-0.47, -0.04, 0], [0.04, -0.47, 0], [0, 0, 0.41]]}, {"site": "C1", "mean": 0.09, "tensor": [[0.08, 0, 0], [0, 0.08, 0], [0, 0, 0.1]]}, {"site": "C2", "mean": 0.28, "tensor": [[0.44, 0.21, 0], [0.15, 0.32, 0], [0, 0, 0.07]]}, {"site": "C3", "mean": 0.22, "tensor": [[0.18, 0.15, -0.16], [0.18, 0.25, -0.12], [-0.12, -0.16, 0.23]]}, {"site": "N1", "mean": -0.47, "tensor": [[-0.47, 0.02, 0], [-0.02, -0.47, 0], [0, 0, -0.48]]}, {"site": "N2", "mean": -0.76, "tensor": [[-0.58, -0.01, 0], [0.01, -0.58, 0], [0, 0, -1.11]]}, {"site": "N3", "mean": -0.94, "tensor": [[-1.2, -0.3, 0], [-0.24, -0.9, 0], [0, 0, -0.72]]}, {"site": "H1", "mean": 0.11, "tensor": [[0.13, -0.03, 0.08], [0.01, 0.06, 0.07], [0.04, 0.06, 0.13]]}, {"site": "H2", "mean": 0.08, "tensor": [[0.03, 0, -0.01], [-0.06, 0.12, -0.02], [0.03, -0.01, 0.11]]}, {"site": "H3", "mean": 0.05, "tensor": [[0.08, -0.06, -0.07], [-0.08, 0.07, -0.04], [-0.05, 0.03, 0]]}], "infrared_active_frequencies_cm-1": [71, 83, 94, 105, 130, 132, 169, 184, 185, 299, 379, 398, 405, 443, 466, 470, 524, 555, 963, 970, 1084, 1194, 1307, 1310, 1432, 1433, 1467, 1471, 1509, 1510, 2140, 2154, 3063, 3064, 3161, 3162, 3196, 3196], "permittivity_that_each_adds": [0.04, 0.62, 0.01, 0.25, 0.19, 0.04, 0.15, 0.02, 0.22, 0.0, 0.0, 0.03, 0.03, 0.0, 0.0, 0.0, 0.0, 0.0, 0.0, 0.01, 0.0, 0.0, 0.0, 0.0, 0.0, 0.0, 0.0, 0.0, 0.0, 0.0, 0.0, 0.0, 0.0, 0.0, 0.0, 0.0, 0.0, 0.0], "other_optical_frequencies_cm-1": [58, 63, 97, 107, 114, 121, 145, 145, 173, 187, 207, 292, 303, 308, 338, 359, 370, 370, 376, 386, 388, 389, 435, 464, 470, 508, 643, 774, 775, 968, 968, 1086, 1086, 1092, 1193, 1199, 1200, 1308, 1314, 1428, 1430, 1453, 1459, 1461, 1470, 1470, 1482, 1487, 1489, 1506, 1517, 2138, 2158, 2169, 3064, 3064, 3069, 3070, 3160, 3161, 3161, 3163, 3193, 3195, 3197, 3198], "highest_polar_longitudinal_frequency_cm-1": 3196}, "ground_state": {"method": "r²SCAN+rVV10", "program": "dft", "energy_above_hull_meV_per_atom": 189, "magnetic_order": "ferromagnetic", "kind_of_order_is_decided_in_this_method": false}, "notes_on_the_results": {"notes": ["Of the 1.62 that the ions add to the mean permittivity, 0.62 comes from the vibration at 83 cm⁻¹ (kinetic energy 69% K and 16% C), 0.25 from that at 105 cm⁻¹ (45% C, 27% N and 16% Fe) and 0.22 from that at 185 cm⁻¹ (77% N and 17% C). The polar vibrations' mean frequency, weighted by what each adds and taken over inverse squares, is 107 cm⁻¹.", "The lowest optical vibration's kinetic energy is 55% C, 23% H and 21% N, and the highest one's 90% H.", "The lowest vibration at Γ, at 58 cm⁻¹, is too near zero to tell whether the crystal would distort.", "Where the gap without exact exchange is narrow or closed, as it is here, HSE06's electronic permittivity can be far off.", "The structure's symmetry forbids piezoelectricity.", "For comparison, the crystal was relaxed again and calculated wholly in PBEsol, with a U of 3.5 eV on Fe, without dispersion forces. Its volume there is 3.7% larger. Its gap on the k-mesh is then 2.23 eV. That gives a mean electronic permittivity of 2.58 and a static one of 5.88, with the lowest vibration at 46 cm⁻¹. That relaxation, and any run in PBEsol with phonons or Berry phases, count in this record's times, but not in its values.", "The remaining notes are on the crystal's structure and ground state.", "Its volume ends 6% smaller than in the measured structure from which it began.", "The magnetic order is undecided, since the lowest states are too close to rank with confidence. The spins lie 8.6 Å or more apart and hardly couple, so they would be paramagnetic at all but the lowest temperatures.", "A distortion to a lower symmetry shifts atoms by up to 0.05 Å, which is averaged out in the structure that is given."]}, "run_times": {"this_property": ["r²SCAN+rVV10 finite-difference Γ-point phonons with their ground state, 2 runs (48 atoms, spin-polarised): 6.1 h (60 k-points) and 10 h (192 k-points) on 16 vCPUs (Intel Xeon).", "r²SCAN+rVV10 single point with Berry-phase polarisation, 78 runs (48 atoms, 5×5×5 k-mesh, spin-polarised): 68 s to 7.1 min each on 16 vCPUs (Intel Xeon), summing to 4.5 h.", "HSE06 single point (48 atoms, 16 k-points, spin-polarised): 64 s on 16 vCPUs (Intel Xeon).", "HSE06 DFPT permittivity and Born charges with their ground state (48 atoms, 16 k-points, further k-points of its own for the field's response, spin-polarised): 9.0 min on 32 vCPUs (Intel Xeon).", "PBEsol+U single point, 2 runs (48 atoms, 3×3×3 k-mesh, spin-polarised): 14 to 18 s each on 16 vCPUs (Intel Xeon).", "PBEsol+U search for the lowest filling of the orbitals (48 atoms, 8 k-points, spin-polarised, light settings): 2.1 min on 4 vCPUs (Intel Xeon).", "PBEsol+U relaxation, 2 runs (48 atoms, spin-polarised): 26 s (3×3×3 k-mesh, 10 steps) and 29 s (90 k-points, 2 steps) on 16 vCPUs (Intel Xeon).", "PBEsol+U single point with band energies, 2 runs (48 atoms, 90 k-points, spin-polarised): 26 s (bands at 5 k-points) and 45 s (bands at 73 k-points) on 16 vCPUs (Intel Xeon).", "PBEsol+U DFPT Γ-point phonons, permittivity and Born charges with their ground state (48 atoms, 45 k-points, spin-polarised): 93 min on 16 vCPUs (Intel Xeon).", "Together these used 365 vCPU-hours."]}}